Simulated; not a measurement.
{"formula": "ScRh6Al5", "space_group": "Cmmm", "property": "electric field gradients and quadrupole couplings", "method": {"name": "r²SCAN", "program": "dft", "known_error": "In our tests on 74 crystals, 83 quadrupole couplings of various elements lay typically 10% from the measured ones, and within 25% four times in five, though small ones can be far off."}, "notes": ["The gradients are for atoms at rest. Vzz is the tensor's principal value of largest size. A coupling is the size of eQVzz/h, for the isotope's tabulated quadrupole moment Q (Stone, IAEA, INDC(NDS)-0833, 2021). A site's number counts its element's sites in the structure's order."], "caution": "Some of these results are doubtful; see the notes after them.", "structure": {"cell": {"a": 4.261, "b": 12.781, "c": 6.047}, "sites": [["Sc", "2a", 0, 0, 0], ["Rh", "4l", 0, 0.5, 0.2594], ["Rh", "8n", 0, 0.1699, 0.2548], ["Al", "2d", 0, 0, 0.5], ["Al", "4i", 0, 0.3321, 0], ["Al", "4j", 0, 0.3344, 0.5]], "relaxed_in": "r²SCAN", "starting_structure": "a calculated one from the Alexandria database"}, "values": {"sites": {"Sc": {"Vzz_1e21_V_per_m2": -0.21, "asymmetry": 0.28, "isotope": "45Sc", "quadrupole_coupling_size_MHz": 1.14, "highest_NQR_line_MHz": 0.242}, "Rh1": {"Vzz_1e21_V_per_m2": 2.93, "asymmetry": 0.04}, "Rh2": {"Vzz_1e21_V_per_m2": 2.41, "asymmetry": 0.3}, "Al1": {"Vzz_1e21_V_per_m2": -0.97, "asymmetry": 0.66, "Vzz_axis": "along c", "isotope": "27Al", "quadrupole_coupling_size_MHz": 3.44, "highest_NQR_line_MHz": 0.962}, "Al2": {"Vzz_1e21_V_per_m2": 0.47, "asymmetry": 0.29, "Vzz_axis": "along c", "isotope": "27Al", "quadrupole_coupling_size_MHz": 1.67, "highest_NQR_line_MHz": 0.493}, "Al3": {"Vzz_1e21_V_per_m2": -0.19, "asymmetry": 0.88, "Vzz_axis": "along b", "isotope": "27Al", "quadrupole_coupling_size_MHz": 0.685, "highest_NQR_line_MHz": 0.185}}}, "ground_state": {"method": "r²SCAN", "program": "dft", "energy_above_hull_meV_per_atom": 5, "magnetic_order": "none"}, "notes_on_the_results": {"notes": ["By Löwdin's projections, Al1's p orbital along the axis of Vzz holds 0.82 electrons, and the two across it 0.71 each on average; Al2's p orbital along the axis of Vzz holds 0.71 electrons, and the two across it 0.77 each on average; Al3's p orbital along the axis of Vzz holds 0.74 electrons, and the two across it 0.73 each on average. These counts move charge from anions to cations, so they compare only between sites with like neighbours, and to about 0.03 electron. In our tests an imbalance of under 0.2 electron followed the gradient poorly.", "At Sc, Rh1 and Rh2, a coarser mesh of k-points may change the gradient by up to a quarter, or by 0.04 × 10²¹ V/m² where it is small.", "Where the asymmetry is near 1, Vzz's sign and axis say little."]}, "run_times": {"this_property": ["r²SCAN single point with electric field gradients (12 atoms, 1,152 k-points): 10 s on 16 vCPUs (AMD EPYC).", "r²SCAN single point with electric field gradients (12 atoms, 540 k-points): 20 s on 4 vCPUs (AMD EPYC).", "r²SCAN single point (12 atoms, 540 k-points): 33 s on 4 vCPUs (AMD EPYC).", "Together these used 6.2 vCPU-minutes."]}}